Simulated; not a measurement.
{"formula": "Cs2NbCl5F", "space_group": "I4mm", "property": "orbital make-up of the electronic states", "method": {"name": "r²SCAN+rVV10, with Löwdin's projections of the states", "program": "our DFT code", "known_error": "In our tests on 61 crystals, our DFT code and VASP agreed within 0.05 eV on a centre and 1 point on a share nine times in ten, but another choice of orbitals often changes a share by 10 to 60% of itself, and typically moves a centre by 0.1 eV, or by 0.3 for an early metal's d and 0.7 for a metal's p."}, "notes": ["Our DFT code projects the states on free atoms' orbitals, made orthogonal by Löwdin's method, and our own script averages over energy, so counts and shares are approximate.", "A shell's centre is the mean energy of the middle 80% of its filled states, over all its element's atoms, and its marks are the means around their 10% and 90% points. Its count includes its share of the bonds, so a formally empty shell has one too.", "What a shell has below the lowest energy that is counted, as in the 2s bands of N, O and F, is left out, so its count can be short.", "Energies are from the valence-band top, and states are counted down to −12 eV, or −17 for Cs 5p. A shell may have gaps between its marks, so its centre is a mean and needn't be a level. Weight in a distant band can pull a mark far out, and the centre too.", "The shares of the highest filled and the lowest empty state are means over any states that are degenerate with them. Those within 0.3 eV can differ, since a flatter band nearby can outweigh that state.", "The rest of the states lies in shells that aren't named, such as most elements' outer s, or in no orbital, as between the atoms. Most metals' empty p shells aren't projected on, so their neighbours' counts and shares take in part of that weight.", "The empty d shell of Cs isn't projected on, so the other atoms' shares take in part of that weight.", "These states are calculated without spin–orbit coupling, which would split Cs 5p.", "The remaining notes are on the crystal's structure and ground state.", "Without a U, the gap in r²SCAN+rVV10 of a compound with moments on an open d shell can be several times too narrow.", "r²SCAN+rVV10 can choose the wrong magnetic order, or give one to a crystal that really has none."], "structure": {"cell": {"a": 7.325, "c": 9.816}, "sites": [["Cs", "4b", 0, 0.5, 0], ["Nb", "2a", 0, 0, 0.2503], ["Cl", "2a", 0, 0, 0.0054], ["Cl", "8c", 0.2367, 0.2367, 0.2503], ["F", "2a", 0, 0, 0.4435]], "relaxed_in": "r²SCAN+rVV10", "starting_structure": "a calculated one from the Alexandria database"}, "values": {"filled_shells": {"Cs 5p": {"electrons_per_atom": 6.0, "centre_eV": -8.13, "lower_mark_eV": -8.3, "upper_mark_eV": -7.6}, "Nb 4d": {"electrons_per_atom": 3.0, "centre_eV": -4.13, "lower_mark_eV": -6.6, "upper_mark_eV": 0.0}, "Cl 3p": {"electrons_per_atom": 5.5, "centre_eV": -3.61, "lower_mark_eV": -4.9, "upper_mark_eV": -2.7}, "F 2p": {"electrons_per_atom": 5.5, "centre_eV": -6.32, "lower_mark_eV": -7.0, "upper_mark_eV": -4.7}}, "shares_within_0.3_eV_of_the_valence_band_top_percent": {"Nb 4d": 68, "Cl 3p": 27, "the rest": 4}, "shares_within_0.3_eV_of_the_conduction_band_bottom_percent": {"Nb 4d": 73, "Cl 3p": 15, "F 2p": 7, "the rest": 5}, "shares_of_the_highest_filled_state_percent": {"Nb 4d": 67, "Cl 3p": 30, "the rest": 3}, "shares_of_the_lowest_empty_state_percent": {"Nb 4d": 74, "Cl 3p": 12, "F 2p": 7, "the rest": 7}}, "ground_state": {"method": "r²SCAN+rVV10", "program": "our DFT code", "energy_above_hull_meV_per_atom": 2, "magnetic_order": "antiferromagnetic"}, "notes_on_the_results": {"notes": ["The highest energy at which Cs 5p holds most of the states is −7.96 eV, and the next band begins 0.95 eV above that."]}, "run_times": {"this_property": ["Our DFT code, r²SCAN+rVV10 single point with density of states (18 atoms, 48 k-points, 384-point k-mesh for the density of states, spin-polarised): 2.2 min on 16 vCPUs (Intel Xeon)."]}}